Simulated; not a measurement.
{"formula": "Ni7PdSi8", "space_group": "P-1", "property": "core-level shift in X-ray photoemission", "of": {"line": "Pd 3d", "reference": "palladium, in space group 225"}, "method": {"name": "r²SCAN without spin–orbit coupling, with a core electron lifted to the Fermi level on one atom in a supercell of 32 atoms, and the valence electrons relaxed (ΔSCF). Our own script subtracts the reference crystal's result", "program": "VASP 6.6.1", "known_error": "In our tests on 43 lines of metals it missed the measured shifts by 0.3 eV on average, and Pd's and Pt's in intermetallics were about 0.6 too high."}, "notes": ["A positive shift is a higher binding energy than the reference's. The initial-state part is from the level's depth in the ground state, and the screening part is positive where the hole is screened less well than in the reference. Satellites, vibrations and surfaces are left out.", "The level's depth is from the crystal's own cell, and the screening part from two runs of the supercell with the same settings, with the hole and without. There the hole's atom is a species of its own, and the others may have softer PAW files.", "The reference was calculated at its measured structure."], "values": {"binding_energy_from_the_fermi_level_eV": 337.93, "binding_energy_shift_eV": 2.85, "initial_state_part_eV": 2.1, "screening_part_eV": 0.75, "counted_from": "the Fermi level", "reference_counted_from": "the Fermi level"}, "structure": {"cell": {"a": 7.653, "b": 7.67, "c": 8.481, "alpha": 114.39, "beta": 114.27, "gamma": 94.95}, "sites": [["Ni", "2i", 0.029, 0.3393, 0.3773], ["Ni", "2i", 0.1616, 0.9668, 0.6213], ["Ni", "2i", 0.2247, 0.9147, 0.1267], ["Ni", "2i", 0.2777, 0.5907, 0.8701], ["Ni", "2i", 0.3405, 0.5273, 0.3751], ["Ni", "2i", 0.4137, 0.2195, 0.1277], ["Ni", "2i", 0.4686, 0.1564, 0.6196], ["Pd", "2i", 0.0921, 0.2783, 0.8748], ["Si", "2i", 0.064, 0.6349, 0.382], ["Si", "2i", 0.1118, 0.1894, 0.1309], ["Si", "2i", 0.1414, 0.0673, 0.3821], ["Si", "2i", 0.2111, 0.622, 0.1345], ["Si", "2i", 0.3063, 0.8897, 0.8744], ["Si", "2i", 0.3629, 0.4448, 0.6257], ["Si", "2i", 0.4016, 0.3053, 0.8747], ["Si", "2i", 0.4418, 0.8598, 0.6236]], "relaxed_in": "r²SCAN", "starting_structure": "an ordered model of a disordered alloy, made by putting other elements into a structure from the Materials Project or the Crystallography Open Database and relaxing it with the learned potential PET-OMat"}, "ground_state": {"method": "r²SCAN", "program": "our DFT code", "energy_above_hull_meV_per_atom": 21, "magnetic_order": "none"}, "run_times": {"this_property": ["VASP, r²SCAN ground state with its core levels, 2 runs: 15 s (1 atom, 24×24×24 k-mesh) and 4.0 h (32 atoms, 294 k-points) on 16 vCPUs (AMD EPYC).", "VASP, r²SCAN ΔSCF core-level binding energy from a ground state and a core-hole run, 2 runs (4×4×4 k-mesh): 4.9 min (27 atoms) and 20 min (32 atoms) on 16 vCPUs (AMD EPYC).", "Together these used 71 vCPU-hours.", "Its runs, timed or not, include those on its reference."]}}